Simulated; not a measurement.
{"material": "amorphous Hf₀.₅Zr₀.₅O₁.₄₅N₀.₃₆ on Si", "family": "amorphous insulators on silicon, germanium and other cubic channels", "design": {"channel": "Si", "host": "Zr", "guest": "Hf", "share": 0.5, "nitrogen": 0.2}, "what": "one periodic stack of amorphous Hf₀.₅Zr₀.₅O₁.₄₅N₀.₃₆ and Si(001), with two interfaces", "formula": "Hf20Zr20N18O69Si88", "method": "A stack is periodic, with two abrupt interfaces on Si(001), and has no native oxide, interlayer, hydrogen or fixed charge. The insulator has just enough extra anions to take the electrons of the faces' cut bonds. The insulator was melted and quenched between the faces by the learned potential PET-MAD, with every mass set to 25 u, under restraints that keep the channel whole, its back bonds free of anions, the anions apart and the film unpolarised. Then r²SCAN relaxed it for up to about eight steps at one k-point, with the channel's inner planes held, and lined up the two sides by the potentials at their atoms. The insulator's edges are medians over 6 cells of the glass alone, which PET-MAD quenched and r²SCAN relaxed. They are from PBE0 with 1/ε∞ of exact exchange, in one snapshot of PET-MAD's zero-point and 300 K vibrations. The channel's edges are HSE06's at r²SCAN's lattice, with the valence edge raised as spin–orbit coupling raises r²SCAN's. The code is our DFT code, but for the channel's lattice and spin–orbit shift and the glass's ε∞, which are VASP's.", "check_against_measurements": {"summary": "This method failed its check, against internal photoemission from one group on 12 channels and photoemission from seven groups on silicon. Between channels, a change in the insulator's conduction edge over the channel's valence edge was 0.68 eV off (root mean square), where 0.5 was allowed and predicting no change gives 0.70. A change of insulator was 0.69 eV off for electrons, against 0.64, and 0.87 for holes, against 0.92. Without silica, both were about twice as far off as predicting no change. Against internal photoemission, the conduction edges of insulators other than silica lay 0.5 eV too low on silicon, on average, and 0.5 eV too high on germanium. Barriers for holes were 0.7 eV too high on average, and Al₂O₃'s and HfO₂'s on silicon 0.9 to 2.3 eV too high. Nine of the alloy channels weren't compared, SiGe among them. The channel's gap, which the barrier for electrons subtracts, is unchecked, as are the density, the permittivity and the bonds.", "properties": {}}, "caveats": ["The potential feels no long-range field, and it sets where the ions near the interface end up, and so the interface's dipole. Melting eight pairs again in r²SCAN moved their mean barriers by up to 0.7 eV, and the standard errors leave that out.", "A stack has a gap if r²SCAN gives it over 0.3 eV at its one k-point. The others are averaged in, and the mean is unsound if they are the majority.", "By our own rule, a cell is partly crystallised if its cations' strongest Bragg peak is over half a perfect crystal's. Glassy ones have 0.15 to 0.4 of it, and some lie between.", "The hybrid's gaps of these glasses can miss those of real films by about 2 eV either way. Silica's is 9.9 eV against a measured 8.9 (Afanas'ev and Stesmans, 2000)."], "against_photoemission": "This very pair wasn't compared. In the check's Al₂Hf₂O₇ on Si, the insulator's conduction edge over the channel's valence edge is 0.76 eV below one group's measured value, and the barrier for holes is 1.77 eV above one group's measured value. In the check's HfO₂ on Si, the insulator's conduction edge over the channel's valence edge is 0.65 eV below the median of 3 series of measurements (whose values span 0.1 eV), and the barrier for holes is 1.12 eV above the median of 6 series of measurements (whose values span 0.6 eV). In the check's Hf₀.₇Si₀.₃O₂ on Si, the insulator's conduction edge over the channel's valence edge is 0.37 eV below the median of 2 series of measurements (whose values span 0.5 eV), and the barrier for holes is 1.20 eV above the median of 2 series of measurements (whose values span 0.6 eV). In the check's Hf₀.₉Si₀.₁O₂ on Si, the insulator's conduction edge over the channel's valence edge is 0.25 eV below one group's measured value, and the barrier for holes is 0.63 eV above one group's measured value. In the check's ZrO₂ on Si, the insulator's conduction edge over the channel's valence edge is 0.57 eV below the median of 3 series of measurements (whose values span 1.0 eV), and the barrier for holes is 0.30 eV above the median of 3 series of measurements (whose values span 0.6 eV). Nitrogen moves the valence edge, and this design may miss by another amount.", "this_stack": {"electron_barrier_ev": 1.893, "hole_barrier_ev": 1.304, "r2scan_gap_at_one_k_point_ev": 0.194}, "mean_of_all_stacks": {"electron_barrier_ev": 1.124, "hole_barrier_ev": 2.072, "percent_with_a_gap": 80.0}, "partly_crystallised": false, "strongest_bragg_peak_of_the_cations": 0.336, "mean_atom_of_the_channel_faces": {"bonds_to_insulator_anions": 1.75, "bonds_to_insulator_cations": 0.0, "bonds_along_the_face": 0.25, "share_with_under_four_bonds": 0.0}, "largest_force_left_ev_angstrom": 0.273, "quench_ps": 13.8, "structure_from_learned_potential": {"lattice_angstrom": [[10.88, 0.0, 0.0], [0.0, 10.88, 0.0], [0.0, 0.0, 29.965]], "sites_fractional": [["Si", 0.9658, 0.9556, 0.4564], ["Si", 0.2744, 0.273, 0.4496], ["Si", 0.0167, 0.5084, 0.4515], ["Si", 0.3033, 0.8041, 0.4624], ["Si", 0.5097, 0.0043, 0.447], ["Si", 0.7136, 0.2147, 0.4546], ["Si", 0.4791, 0.4735, 0.4601], ["Si", 0.7993, 0.7952, 0.448], ["Si", 0.1312, 0.379, 0.4051], ["Si", 0.3831, 0.133, 0.4043], ["Si", 0.1353, 0.8781, 0.4137], ["Si", 0.3815, 0.6334, 0.416], ["Si", 0.6225, 0.3741, 0.4109], ["Si", 0.8761, 0.1195, 0.4126], ["Si", 0.6388, 0.8796, 0.4042], ["Si", 0.8891, 0.6339, 0.407], ["Si", 0.9998, 0.2487, 0.3648], ["Si", 0.2505, 0.0036, 0.364], ["Si", 0.013, 0.7573, 0.363], ["Si", 0.257, 0.5111, 0.3644], ["Si", 0.5062, 0.2563, 0.3609], ["Si", 0.7571, 0.0078, 0.361], ["Si", 0.5036, 0.7491, 0.3647], ["Si", 0.753, 0.503, 0.3657], ["Si", 0.125, 0.125, 0.3177], ["Si", 0.375, 0.375, 0.3177], ["Si", 0.125, 0.625, 0.3177], ["Si", 0.375, 0.875, 0.3177], ["Si", 0.625, 0.125, 0.3177], ["Si", 0.875, 0.375, 0.3177], ["Si", 0.625, 0.625, 0.3177], ["Si", 0.875, 0.875, 0.3177], ["Si", 0.0, 0.0, 0.2723], ["Si", 0.25, 0.25, 0.2723], ["Si", 0.0, 0.5, 0.2723], ["Si", 0.25, 0.75, 0.2723], ["Si", 0.5, 0.0, 0.2723], ["Si", 0.75, 0.25, 0.2723], ["Si", 0.5, 0.5, 0.2723], ["Si", 0.75, 0.75, 0.2723], ["Si", 0.125, 0.375, 0.2269], ["Si", 0.375, 0.125, 0.2269], ["Si", 0.125, 0.875, 0.2269], ["Si", 0.375, 0.625, 0.2269], ["Si", 0.625, 0.375, 0.2269], ["Si", 0.875, 0.125, 0.2269], ["Si", 0.625, 0.875, 0.2269], ["Si", 0.875, 0.625, 0.2269], ["Si", 0.0, 0.25, 0.1815], ["Si", 0.25, 0.0, 0.1815], ["Si", 0.0, 0.75, 0.1815], ["Si", 0.25, 0.5, 0.1815], ["Si", 0.5, 0.25, 0.1815], ["Si", 0.75, 0.0, 0.1815], ["Si", 0.5, 0.75, 0.1815], ["Si", 0.75, 0.5, 0.1815], ["Si", 0.125, 0.125, 0.1362], ["Si", 0.375, 0.375, 0.1362], ["Si", 0.125, 0.625, 0.1362], ["Si", 0.375, 0.875, 0.1362], ["Si", 0.625, 0.125, 0.1362], ["Si", 0.875, 0.375, 0.1362], ["Si", 0.625, 0.625, 0.1362], ["Si", 0.875, 0.875, 0.1362], ["Si", 0.9915, 0.005, 0.0892], ["Si", 0.2473, 0.2515, 0.0858], ["Si", 0.9978, 0.4986, 0.0882], ["Si", 0.2525, 0.7506, 0.0893], ["Si", 0.4939, 0.9964, 0.0891], ["Si", 0.7505, 0.2502, 0.0905], ["Si", 0.486, 0.5051, 0.0894], ["Si", 0.7456, 0.7571, 0.0903], ["Si", 0.1154, 0.3752, 0.0365], ["Si", 0.361, 0.1069, 0.0408], ["Si", 0.1229, 0.8783, 0.0478], ["Si", 0.3643, 0.6267, 0.0371], ["Si", 0.6073, 0.3652, 0.0501], ["Si", 0.8636, 0.1263, 0.0394], ["Si", 0.6163, 0.8724, 0.0413], ["Si", 0.8649, 0.6275, 0.0461], ["Si", 0.0081, 0.2245, 0.9891], ["Si", 0.2069, 0.0014, 0.9884], ["Si", 0.009, 0.744, 0.0038], ["Si", 0.2071, 0.5303, 0.9871], ["Si", 0.526, 0.2017, 0.0042], ["Si", 0.6927, 0.039, 0.9972], ["Si", 0.5213, 0.7223, 0.9911], ["Si", 0.7141, 0.509, 0.0078], ["Zr", 0.4675, 0.6665, 0.8079], ["O", 0.7591, 0.5684, 0.6635], ["O", 0.7395, 0.8876, 0.7045], ["Hf", 0.2451, 0.5339, 0.8709], ["O", 0.9135, 0.4349, 0.4807], ["O", 0.1235, 0.8792, 0.6815], ["O", 0.2819, 0.0313, 0.5658], ["O", 0.61, 0.1049, 0.4742], ["O", 0.7956, 0.2582, 0.7879], ["Zr", 0.2005, 0.9486, 0.6253], ["O", 0.2385, 0.488, 0.9365], ["O", 0.9456, 0.5596, 0.787], ["Zr", 0.7643, 0.9087, 0.8887], ["Zr", 0.2766, 0.5061, 0.7233], ["Zr", 0.1418, 0.2364, 0.6947], ["Zr", 0.4811, 0.03, 0.8112], ["O", 0.6017, 0.7295, 0.762], ["N", 0.4166, 0.9092, 0.4768], ["N", 0.9281, 0.7292, 0.6962], ["Hf", 0.8341, 0.6266, 0.8467], ["Hf", 0.7236, 0.8768, 0.7765], ["O", 0.4356, 0.5696, 0.8668], ["Zr", 0.1431, 0.4099, 0.609], ["O", 0.4283, 0.8386, 0.8306], ["O", 0.527, 0.064, 0.6518], ["O", 0.0888, 0.8718, 0.765], ["O", 0.0746, 0.0835, 0.7256], ["O", 0.7359, 0.4949, 0.7425], ["O", 0.022, 0.4946, 0.563], ["O", 0.3341, 0.3227, 0.8657], ["O", 0.9823, 0.746, 0.5232], ["O", 0.0273, 0.5251, 0.6535], ["N", 0.5201, 0.2938, 0.5867], ["Hf", 0.2415, 0.2484, 0.8113], ["O", 0.5298, 0.2194, 0.8199], ["O", 0.1238, 0.5755, 0.4798], ["N", 0.3499, 0.8435, 0.6158], ["O", 0.8611, 0.413, 0.8495], ["O", 0.5148, 0.0365, 0.5616], ["Hf", 0.6637, 0.1469, 0.5527], ["O", 0.0092, 0.993, 0.5066], ["N", 0.3088, 0.0782, 0.7866], ["O", 0.9559, 0.2665, 0.9409], ["N", 0.4944, 0.7707, 0.9375], ["N", 0.0653, 0.1908, 0.8159], ["O", 0.5184, 0.5066, 0.6534], ["O", 0.6965, 0.3117, 0.6805], ["Hf", 0.6489, 0.3959, 0.6252], ["O", 0.2624, 0.7717, 0.5148], ["Zr", 0.9048, 0.5378, 0.7151], ["Hf", 0.8155, 0.3705, 0.9163], ["Hf", 0.4767, 0.2301, 0.8911], ["N", 0.5114, 0.7221, 0.564], ["O", 0.8659, 0.1074, 0.6805], ["N", 0.6497, 0.318, 0.8905], ["O", 0.1203, 0.6033, 0.7337], ["O", 0.2711, 0.6352, 0.8032], ["Zr", 0.9277, 0.875, 0.5654], ["O", 0.0924, 0.7671, 0.6], ["O", 0.4433, 0.0476, 0.8813], ["N", 0.3703, 0.3692, 0.4794], ["Zr", 0.1407, 0.1424, 0.541], ["Zr", 0.0871, 0.6978, 0.796], ["O", 0.0518, 0.0238, 0.5892], ["O", 0.4693, 0.2439, 0.9563], ["Hf", 0.6029, 0.5884, 0.7106], ["O", 0.1894, 0.1814, 0.4793], ["O", 0.7318, 0.4896, 0.5707], ["Hf", 0.4267, 0.6747, 0.6252], ["Zr", 0.0791, 0.7934, 0.9061], ["Hf", 0.3847, 0.4007, 0.5506], ["Zr", 0.9447, 0.9343, 0.7061], ["N", 0.2315, 0.9254, 0.9405], ["N", 0.5774, 0.7444, 0.6648], ["O", 0.1451, 0.4236, 0.8262], ["O", 0.8946, 0.9114, 0.6363], ["O", 0.2535, 0.7167, 0.8929], ["N", 0.6144, 0.5982, 0.9781], ["O", 0.0436, 0.2576, 0.6383], ["Zr", 0.5944, 0.6117, 0.9062], ["O", 0.5412, 0.5162, 0.5074], ["O", 0.7906, 0.4085, 0.9796], ["O", 0.6687, 0.7392, 0.8671], ["N", 0.9684, 0.3484, 0.7283], ["O", 0.2425, 0.3282, 0.7501], ["O", 0.9745, 0.8338, 0.9632], ["Hf", 0.413, 0.8786, 0.5513], ["O", 0.7836, 0.7485, 0.5842], ["O", 0.9859, 0.2406, 0.5545], ["O", 0.2405, 0.3913, 0.669], ["O", 0.8907, 0.0184, 0.865], ["Hf", 0.0044, 0.0131, 0.8149], ["N", 0.2625, 0.0997, 0.6628], ["Zr", 0.6696, 0.354, 0.8239], ["O", 0.7267, 0.739, 0.4907], ["Hf", 0.5392, 0.9219, 0.6922], ["O", 0.8901, 0.7702, 0.8887], ["O", 0.8687, 0.0008, 0.7662], ["O", 0.2867, 0.6352, 0.6729], ["Hf", 0.981, 0.3581, 0.801], ["O", 0.1139, 0.1196, 0.9816], ["O", 0.7449, 0.2645, 0.5051], ["Hf", 0.665, 0.6496, 0.5424], ["Zr", 0.1006, 0.6902, 0.6646], ["O", 0.0579, 0.6306, 0.861], ["O", 0.1004, 0.878, 0.8478], ["O", 0.6468, 0.5392, 0.828], ["Hf", 0.3699, 0.8633, 0.901], ["O", 0.5774, 0.9972, 0.7535], ["N", 0.7982, 0.0305, 0.5643], ["O", 0.8578, 0.7708, 0.802], ["O", 0.7169, 0.9982, 0.9453], ["Hf", 0.1292, 0.6488, 0.5422], ["Zr", 0.4055, 0.1425, 0.6101], ["Hf", 0.7736, 0.7575, 0.6523], ["O", 0.7734, 0.2643, 0.5942], ["Hf", 0.8165, 0.2426, 0.7219], ["O", 0.1032, 0.642, 0.9785], ["Zr", 0.2362, 0.9753, 0.7353], ["Zr", 0.877, 0.3853, 0.5432], ["N", 0.2552, 0.278, 0.5713], ["Zr", 0.9009, 0.1256, 0.613], ["O", 0.3778, 0.8764, 0.7176], ["O", 0.7776, 0.5533, 0.9082], ["O", 0.6633, 0.9607, 0.8327], ["O", 0.4488, 0.5435, 0.7486], ["N", 0.2796, 0.5389, 0.5789]]}, "structure_after_r2scan": {"lattice_angstrom": [[10.88, 0.0, 0.0], [0.0, 10.88, 0.0], [0.0, 0.0, 29.965]], "sites_fractional": [["Si", 0.962, 0.9536, 0.4581], ["Si", 0.2747, 0.2678, 0.4532], ["Si", 0.008, 0.5028, 0.4543], ["Si", 0.3025, 0.7949, 0.4634], ["Si", 0.5075, 0.0004, 0.448], ["Si", 0.7103, 0.2089, 0.4573], ["Si", 0.4798, 0.4665, 0.4622], ["Si", 0.7975, 0.7941, 0.453], ["Si", 0.1287, 0.375, 0.4072], ["Si", 0.3798, 0.1303, 0.4047], ["Si", 0.1322, 0.8753, 0.4154], ["Si", 0.3809, 0.6259, 0.4163], ["Si", 0.6217, 0.3692, 0.412], ["Si", 0.8732, 0.1162, 0.4135], ["Si", 0.6389, 0.8732, 0.4053], ["Si", 0.8826, 0.632, 0.4087], ["Si", 0.9981, 0.2468, 0.3659], ["Si", 0.2476, 0.0, 0.3651], ["Si", 0.0095, 0.7541, 0.3645], ["Si", 0.2538, 0.507, 0.3655], ["Si", 0.5042, 0.2538, 0.3618], ["Si", 0.7539, 0.0046, 0.3619], ["Si", 0.5014, 0.7464, 0.3657], ["Si", 0.7512, 0.5006, 0.3666], ["Si", 0.125, 0.125, 0.3177], ["Si", 0.375, 0.375, 0.3177], ["Si", 0.125, 0.625, 0.3177], ["Si", 0.375, 0.875, 0.3177], ["Si", 0.625, 0.125, 0.3177], ["Si", 0.875, 0.375, 0.3177], ["Si", 0.625, 0.625, 0.3177], ["Si", 0.875, 0.875, 0.3177], ["Si", 0.0, 0.0, 0.2723], ["Si", 0.25, 0.25, 0.2723], ["Si", 0.0, 0.5, 0.2723], ["Si", 0.25, 0.75, 0.2723], ["Si", 0.5, 0.0, 0.2723], ["Si", 0.75, 0.25, 0.2723], ["Si", 0.5, 0.5, 0.2723], ["Si", 0.75, 0.75, 0.2723], ["Si", 0.125, 0.375, 0.2269], ["Si", 0.375, 0.125, 0.2269], ["Si", 0.125, 0.875, 0.2269], ["Si", 0.375, 0.625, 0.2269], ["Si", 0.625, 0.375, 0.2269], ["Si", 0.875, 0.125, 0.2269], ["Si", 0.625, 0.875, 0.2269], ["Si", 0.875, 0.625, 0.2269], ["Si", 0.0, 0.25, 0.1815], ["Si", 0.25, 0.0, 0.1815], ["Si", 0.0, 0.75, 0.1815], ["Si", 0.25, 0.5, 0.1815], ["Si", 0.5, 0.25, 0.1815], ["Si", 0.75, 0.0, 0.1815], ["Si", 0.5, 0.75, 0.1815], ["Si", 0.75, 0.5, 0.1815], ["Si", 0.125, 0.125, 0.1362], ["Si", 0.375, 0.375, 0.1362], ["Si", 0.125, 0.625, 0.1362], ["Si", 0.375, 0.875, 0.1362], ["Si", 0.625, 0.125, 0.1362], ["Si", 0.875, 0.375, 0.1362], ["Si", 0.625, 0.625, 0.1362], ["Si", 0.875, 0.875, 0.1362], ["Si", 0.9921, 0.0058, 0.0904], ["Si", 0.2484, 0.2521, 0.0871], ["Si", 0.0, 0.4985, 0.0887], ["Si", 0.2545, 0.7489, 0.09], ["Si", 0.495, 0.9954, 0.0898], ["Si", 0.7526, 0.2503, 0.0915], ["Si", 0.4876, 0.5066, 0.09], ["Si", 0.7464, 0.7562, 0.0904], ["Si", 0.1205, 0.3759, 0.0384], ["Si", 0.3656, 0.1115, 0.0432], ["Si", 0.126, 0.8799, 0.051], ["Si", 0.3691, 0.6272, 0.0379], ["Si", 0.608, 0.3641, 0.0523], ["Si", 0.8669, 0.1269, 0.0412], ["Si", 0.6197, 0.8745, 0.0424], ["Si", 0.8698, 0.6291, 0.0471], ["Si", 0.0146, 0.2253, 0.9927], ["Si", 0.216, 0.0047, 0.9936], ["Si", 0.0157, 0.7464, 0.0052], ["Si", 0.2133, 0.5296, 0.9895], ["Si", 0.5322, 0.2019, 0.0053], ["Si", 0.6987, 0.0417, 0.9995], ["Si", 0.5277, 0.7241, 0.9919], ["Si", 0.7191, 0.5089, 0.0093], ["Zr", 0.464, 0.6731, 0.8108], ["O", 0.7562, 0.5425, 0.6693], ["O", 0.7574, 0.8653, 0.7094], ["Hf", 0.2542, 0.5375, 0.8719], ["O", 0.9033, 0.4321, 0.4835], ["O", 0.1368, 0.8515, 0.687], ["O", 0.2647, 0.9982, 0.5648], ["O", 0.6053, 0.0996, 0.4753], ["O", 0.8125, 0.251, 0.795], ["Zr", 0.194, 0.9234, 0.6272], ["O", 0.2423, 0.4898, 0.9386], ["O", 0.9592, 0.5381, 0.7832], ["Zr", 0.7815, 0.9173, 0.8911], ["Zr", 0.3195, 0.4762, 0.7113], ["Zr", 0.1496, 0.2219, 0.6993], ["Zr", 0.4941, 0.0324, 0.8134], ["O", 0.6083, 0.7292, 0.7669], ["N", 0.4147, 0.9026, 0.4764], ["N", 0.9405, 0.6937, 0.7046], ["Hf", 0.8541, 0.6287, 0.8515], ["Hf", 0.7368, 0.8715, 0.7815], ["O", 0.4463, 0.5749, 0.8691], ["Zr", 0.1289, 0.3819, 0.6065], ["O", 0.4386, 0.8458, 0.8342], ["O", 0.5395, 0.0527, 0.6586], ["O", 0.1011, 0.8561, 0.7717], ["O", 0.0847, 0.065, 0.7331], ["O", 0.7325, 0.4741, 0.7517], ["O", 0.0071, 0.4938, 0.5668], ["O", 0.3468, 0.3301, 0.8673], ["O", 0.9892, 0.75, 0.5311], ["O", 0.0296, 0.4975, 0.657], ["N", 0.5214, 0.2735, 0.5965], ["Hf", 0.2613, 0.2517, 0.8117], ["O", 0.5416, 0.2236, 0.8211], ["O", 0.1146, 0.5697, 0.4819], ["N", 0.3752, 0.8648, 0.6209], ["O", 0.8775, 0.4176, 0.8533], ["O", 0.5093, 0.0288, 0.5621], ["Hf", 0.6574, 0.1433, 0.5576], ["O", 0.9974, 0.9977, 0.5084], ["N", 0.3223, 0.0761, 0.7868], ["O", 0.9639, 0.2693, 0.9449], ["N", 0.5049, 0.7737, 0.939], ["N", 0.0884, 0.1925, 0.8198], ["O", 0.5139, 0.4744, 0.6724], ["O", 0.7325, 0.2854, 0.6855], ["Hf", 0.6523, 0.379, 0.6354], ["O", 0.2665, 0.757, 0.5156], ["Zr", 0.9023, 0.5012, 0.7155], ["Hf", 0.8245, 0.3735, 0.9183], ["Hf", 0.4895, 0.2368, 0.8915], ["N", 0.5062, 0.7125, 0.5671], ["O", 0.8842, 0.0738, 0.6819], ["N", 0.6612, 0.3254, 0.8911], ["O", 0.1692, 0.5802, 0.7329], ["O", 0.2787, 0.6461, 0.8108], ["Zr", 0.9084, 0.8687, 0.5708], ["O", 0.1289, 0.741, 0.6059], ["O", 0.4545, 0.0539, 0.8832], ["N", 0.3754, 0.3596, 0.4826], ["Zr", 0.1351, 0.1222, 0.5425], ["Zr", 0.0984, 0.6691, 0.789], ["O", 0.0421, 0.0139, 0.5939], ["O", 0.4813, 0.2474, 0.9574], ["Hf", 0.6088, 0.579, 0.7209], ["O", 0.1899, 0.176, 0.4823], ["O", 0.7198, 0.4814, 0.5772], ["Hf", 0.4412, 0.6946, 0.6312], ["Zr", 0.0943, 0.8053, 0.9063], ["Hf", 0.3778, 0.3697, 0.5562], ["Zr", 0.9591, 0.9085, 0.711], ["N", 0.2497, 0.926, 0.9479], ["N", 0.5906, 0.7305, 0.6702], ["O", 0.1602, 0.4267, 0.8256], ["O", 0.9155, 0.8646, 0.6409], ["O", 0.2621, 0.72, 0.8976], ["N", 0.6189, 0.5984, 0.9814], ["O", 0.0437, 0.239, 0.645], ["Zr", 0.6101, 0.6145, 0.9065], ["O", 0.5573, 0.5169, 0.5047], ["O", 0.7843, 0.3987, 0.9828], ["O", 0.6921, 0.7461, 0.8735], ["N", 0.9784, 0.3183, 0.733], ["O", 0.2616, 0.321, 0.7484], ["O", 0.9871, 0.8392, 0.9653], ["Hf", 0.4104, 0.8713, 0.5509], ["O", 0.7783, 0.732, 0.5898], ["O", 0.9975, 0.2496, 0.5616], ["O", 0.2458, 0.3626, 0.6642], ["O", 0.9043, 0.0209, 0.8629], ["Hf", 0.0307, 0.0157, 0.816], ["N", 0.2614, 0.0733, 0.6682], ["Zr", 0.6844, 0.3615, 0.8233], ["O", 0.7327, 0.7512, 0.4993], ["Hf", 0.5569, 0.9106, 0.6983], ["O", 0.9098, 0.7785, 0.8901], ["O", 0.8777, 0.0001, 0.7678], ["O", 0.3007, 0.6186, 0.6663], ["Hf", 0.9932, 0.3505, 0.8044], ["O", 0.1201, 0.1196, 0.9864], ["O", 0.7431, 0.2536, 0.5085], ["Hf", 0.6593, 0.64, 0.545], ["Zr", 0.1097, 0.6601, 0.6692], ["O", 0.067, 0.6366, 0.8581], ["O", 0.1336, 0.9202, 0.8595], ["O", 0.6686, 0.5466, 0.8359], ["Hf", 0.3793, 0.8691, 0.9037], ["O", 0.5984, 0.9971, 0.7565], ["N", 0.7892, 0.0255, 0.5734], ["O", 0.869, 0.7592, 0.8026], ["O", 0.7289, 0.0054, 0.9479], ["Hf", 0.1305, 0.6358, 0.5455], ["Zr", 0.4072, 0.1086, 0.6172], ["Hf", 0.786, 0.7316, 0.6579], ["O", 0.7753, 0.2625, 0.597], ["Hf", 0.8363, 0.1978, 0.7303], ["O", 0.1094, 0.6405, 0.9844], ["Zr", 0.2516, 0.9632, 0.7371], ["Zr", 0.8679, 0.3836, 0.5469], ["N", 0.2573, 0.2444, 0.5759], ["Zr", 0.9021, 0.1293, 0.6179], ["O", 0.3973, 0.8603, 0.7241], ["O", 0.7957, 0.5575, 0.9145], ["O", 0.6747, 0.9593, 0.8363], ["O", 0.4551, 0.5394, 0.7566], ["N", 0.2614, 0.5025, 0.5756]]}, "definitions": "The barrier for holes is the channel's valence edge less the insulator's, and that for electrons is the insulator's conduction edge less the channel's. By our own rule, the glass's valence edge passes over one filled level for every 20 anions, which in oxides usually puts it 0.2 to 0.7 eV under the highest, and with nitrogen can put it further. Its conduction edge passes over up to as many empty levels that are spread over fewer than ten atoms.", "run_times": ["r²SCAN and HSE06 on the channel's crystal in our DFT code (8 atoms): 26 s on 16 vCPUs (Intel Xeon).", "melt, quench and vibrations of the glass with PET-MAD, 6 runs (101 atoms): 2,020 to 2,096 s each on 4 vCPUs (AMD EPYC).", "r²SCAN relaxation of the glass in our DFT code, 6 runs (101 atoms): 279 to 682 s each on 16 vCPUs (AMD EPYC, Intel Xeon).", "levels of the glass in our DFT code, once with HSE06 and twice with dielectric-dependent PBE0, 6 runs (101 atoms): 320 to 596 s each on 16 vCPUs (AMD EPYC, Intel Xeon).", "melt and quench of the insulator on the channel with PET-MAD, 10 runs (215 atoms): 489 to 1,120 s each on 16 vCPUs (AMD EPYC, Intel Xeon).", "r²SCAN relaxation of the stack in our DFT code, 10 runs (215 atoms): 120 to 419 s each on 16 vCPUs (AMD EPYC)."]}